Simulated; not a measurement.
{"fragment": "BO", "formula": "BO", "face": "CoSi₂(111)", "about": "Part of a survey of atoms and small clusters of C, B, Si and P, some with N or O, which a precursor or co-reactant might leave in the thermal atomic layer deposition of CoSi2 on itself. The slab was cut from the crystal at rev-vdW-DF2's lattice (a = 5.349 Å), and is 10.7 Å thick, with its lowest 50% of atoms held and Si outermost. In rev-vdW-DF2 it had the lowest surface energy of 18 endings of 9 low-index faces that aren't polar, each in its smallest cell, at chemical potentials midway between those of the film's equilibria with its two neighbouring solids. In rev-vdW-DF2's tests of this slab with Cl, CO and an adatom, a finer k-mesh than the energies' moved an energy of adsorption by up to 0.02 eV (1.6%), a wider cell (where the site was the same) by 0.01 eV (1.2%), and more held layers by 0.09 eV (7.5%), where the percentages are of those energies' mean size.", "method": "Plane-wave PAW DFT. rev-vdW-DF2 made the structures and vibrations, from starts that learned potentials proposed, and r²SCAN+rVV10, optB88-vdW and RPBE are single points on those structures. optB88-vdW is close kin to rev-vdW-DF2, so their agreement shows little, and RPBE has no dispersion, so it binds large fragments too weakly. A star marks what is adsorbed. Each fragment is alone in its cell on a clean face, where a film that grows is crowded and rough. Energies are electronic, with no zero-point energy unless they say so. The slab is Co36Si72, with its lowest 54 atoms held, in a cell of 1.12 nm² by 27.5 Å, with a dipole correction. Its k-mesh is 2×2 shifted for structures and 3×3 shifted for energies, which are extrapolated from a Gaussian smearing of 0.2 eV. Each energy had a search for lower electronic states. rev-vdW-DF2's also tested for a magnet, and the other methods have spin only where it found one. Free molecules and solids were relaxed in rev-vdW-DF2 too, in cells and meshes of their own, and each method has one cutoff for them and the slab. Atoms count as bonded within 1.22 times the sum of their covalent radii plus 0.1 Å, and hollows of different stacking aren't told apart. Wavenumbers are with the slab held still, so by the reduced mass the stretch of a bond to one of its atoms is too low, by up to about half where that atom is much the lighter.", "search": "The learned potential PET-MAD relaxed 40 starts, which were made by docking it at random sites. It then tried 16 changes to the lowest. Another learned potential relaxed 48 more starts. DFT relaxed 3 of the proposed structures.", "known_errors": ["Against 9 binding energies of H, O and small molecules on Ru, Rh and Ir, derived from measurements, the mean absolute error was 0.33 eV (29% of the mean size) in rev-vdW-DF2, 0.49 (43%) in r²SCAN+rVV10, 0.33 (29%) in optB88-vdW and 0.29 (25%) in RPBE. In rev-vdW-DF2, all of them were too strong. RPBE's error is mostly that of NH₃ and two alkanes, which it binds too weakly or not at all. In rev-vdW-DF2, 7 differences between them of over 0.2 eV (0.61 on average) were 25% off, and 100% had the right sign. So rev-vdW-DF2 missed our pass mark (0.2 eV and 25%, with differences under 50% off and 85% right in sign). Trends between faces are barely tested. No measured case had a halogen, a precursor or a large ligand, or was on Mo or a compound.", "No measured case had B, Si, P, a bare cluster or a C–C scission, and the error in an energy of formation grows with each atom.", "A random 75 early fragments were searched again, about three times as hard and from another seed. In rev-vdW-DF2 that found a state over 0.1 eV lower (3% of a mean formation energy) in 6 of them, by at most 0.8 eV. The larger ones among them had had about 50 to 65 starts on PET-MAD, where later ones have 112."], "formation_energy_eV": {"reaction": "BH3(g) + H2O(g) → BO* + 2.5 H2(g)", "rev-vdW-DF2": -1.87, "r²SCAN+rVV10": -1.84, "optB88-vdW": -1.86, "RPBE": -1.54, "range": "0.33 eV, 19% of their mean size (0.03 eV without RPBE)", "signs": "agree"}, "in_rev-vdW-DF2": {"bonded": "B to 1 Co", "bonds_to_the_slab_Å": {"B1–Co(s)": [1.92]}, "own_bonds_Å": {"B1–O2": 1.23}, "bader_charge_e": -0.29, "bader_charges_e": {"B1": 1.09, "O2": -1.39}, "work_function_eV": {"clean": 5.15, "with_it": 5.88}, "d_band_centre_of_the_bonded_atoms_when_clean_eV": -1.26, "largest_move_of_a_slab_atom_Å": 0.11, "wavenumbers_cm-1": "46 49 308 311 355 1765", "poses_and_their_eV_above_it_on_the_structures_mesh": [["B to 1 Co", 0.0], ["B to 1 Co and 1 Si; O to 1 Si", 0.19], ["B to 1 Co and 2 Si; O to 1 Si", 0.21]], "structure_Å": "B1 0.00 0.00 1.36; O2 -0.01 0.00 2.59; Co(s) 0.01 -0.01 -0.57"}, "run_times": ["a search for a fragment's poses with the learned potential PET-MAD (110 atoms): 229 s on 16 vCPUs (AMD EPYC).", "relaxations with a learned potential, and not DFT (110 atoms): 8 s on one shared H100.", "rev-vdW-DF2 relaxation of a slab, 4 runs (108 to 110 atoms): 32 to 262 s each on 16 vCPUs (AMD EPYC, Intel Xeon).", "rev-vdW-DF2 single point on a slab, with a search for lower electronic states, 3 runs (108 to 110 atoms): 19 to 303 s each on 16 vCPUs (AMD EPYC).", "r²SCAN+rVV10 single point on a slab, with a search for lower electronic states, 2 runs (108 to 110 atoms): 115 to 148 s each on 16 vCPUs (AMD EPYC).", "optB88-vdW single point on a slab, with a search for lower electronic states, 2 runs (108 to 110 atoms): 45 to 119 s each on 16 vCPUs (AMD EPYC, Intel Xeon).", "RPBE single point on a slab, with a search for lower electronic states, 2 runs (108 to 110 atoms): 34 to 59 s each on 16 vCPUs (AMD EPYC, Intel Xeon).", "rev-vdW-DF2 force constants of an adsorbate by finite differences in the DFT code (110 atoms): 254 s on 16 vCPUs (AMD EPYC)."]}